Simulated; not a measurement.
{"formula": "ZnP2O6", "space_group": "Cc", "property": "surface energy and band edges", "of": {"face": "(0 2 1)", "terminations": ["half a plane of O, with O at 0.11 Å, O (out of PO2) at 0.58 Å, P at 0.82 Å, O at 0.98 Å, PO3 (out of PO4) at 1.28 Å, PO at 1.46 Å, ZnPO3 (out of ZnPO4) at 1.90 Å and O at 2.16 Å beneath it as cut", "O (out of ZnPO4), with O (out of PO4) at 0.67 Å, PO (out of PO2) at 1.44 Å, O at 1.70 Å, half a plane of O at 1.96 Å and P at 2.05 Å beneath it as cut"]}, "method": {"name": "r²SCAN on a slab", "program": "dft"}, "notes": ["The cut isn't flat, but goes round some atoms.", "The cut breaks 5.4 Zn–O (1.91 to 1.96 Å) and 0.8 P–O (1.60 Å) bonds per nm², for the two new faces together.", "The slab's two sides differ, so its energy and stress are their means, and any pair of numbers is in the order of the terminations.", "The slab is bare and stoichiometric. A learned potential (PET-OMat) chose its cut.", "The remaining notes are on the crystal's structure and ground state.", "A real form can lie above another if it is made at high pressure or temperature. DFT can also misrank two forms, as r²SCAN puts rutile above anatase, and hcp Co above bcc.", "The gap in r²SCAN is typically 20 to 30% too narrow, by our tests."], "caution": "Some of these results are doubtful; see the notes after them.", "structure": {"cell": {"a": 7.658, "b": 7.628, "c": 16.346, "beta": 92.07}, "sites": [["Zn", "4a", 0, 0.0993, 0], ["Zn", "4a", 0.0896, 0.1937, 0.2155], ["P", "4a", 0.176, 0.2105, 0.7435], ["P", "4a", 0.1893, 0.4806, 0.3554], ["P", "4a", 0.4108, 0.0176, 0.9727], ["P", "4a", 0.4153, 0.2705, 0.108], ["O", "4a", 0.0016, 0.4328, 0.3895], ["O", "4a", 0.0361, 0.3027, 0.6817], ["O", "4a", 0.1177, 0.0316, 0.7657], ["O", "4a", 0.1542, 0.3242, 0.8235], ["O", "4a", 0.2195, 0.3607, 0.2857], ["O", "4a", 0.2204, 0.0371, 0.9563], ["O", "4a", 0.2331, 0.2084, 0.1201], ["O", "4a", 0.3212, 0.4926, 0.4238], ["O", "4a", 0.3515, 0.2314, 0.7088], ["O", "4a", 0.4501, 0.4618, 0.0974], ["O", "4a", 0.478, 0.1515, 0.506], ["O", "4a", 0.4881, 0.1711, 0.0307]], "relaxed_in": "r²SCAN", "starting_structure": "a measured one from the Crystallography Open Database", "slab": {"atoms": 180, "thickness_A": 18.6, "surface_cell": {"a": 7.66, "b": 17.08, "gamma": 100.9}}}, "values": {"mean_surface_energy_J_per_m2": null, "ionisation_energy_eV": null, "electron_affinity_eV": null}, "ground_state": {"method": "r²SCAN", "program": "dft", "energy_above_hull_meV_per_atom": 15, "magnetic_order": "none"}, "notes_on_the_results": {"notes": ["As cut, the slab has an electric field inside, from a polar cut or from charge that passes between its sides, and it wasn't relaxed. Another termination of this face needn't have one. Such a field tilts a slab's levels, and makes its energy depend on its thickness. So its figures are unreliable, and none is given as a value.", "The remaining notes are on the crystal's structure and ground state.", "The crystal lies 15 meV per atom above another structure of this formula, a measured one (COD 1007095) in space group C2/c."], "on_the_method": {"known_error": "None applies, since it gives no value."}}, "run_times": {"this_property": ["The learned potential PET-OMat, first guess at the structure, which DFT may not use (36 atoms): 17 s on 4 vCPUs (AMD EPYC).", "The learned potential PET-OMat, screening and relaxations of candidate slabs, 5 runs: from 4.5 min (at most 128 atoms, 1 face) to 14 min (at most 128 atoms, 13 faces) on 16 vCPUs, summing to 43 min.", "r²SCAN single point, 17 runs: from 15 s (36 atoms, 40 k-points) to 10 min (180 atoms, 32 k-points, cell with vacuum) on 16 vCPUs, summing to 50 min.", "r²SCAN relaxation in a fixed cell, 3 runs (3 k-points, cell with vacuum): from 52 s (108 atoms, 8 steps) to 2.5 min (180 atoms, 10 steps) on 16 vCPUs (AMD EPYC), summing to 4.4 min.", "r²SCAN single point with band energies (180 atoms, 6 k-points, bands at 14 k-points, cell with vacuum): 5.5 min on 16 vCPUs (AMD EPYC).", "r²SCAN single point with band energies, 2 runs (36 atoms, bands at 1 k-point): 19 s (16 k-points) and 20 s (15 k-points) on 4 vCPUs (AMD EPYC).", "HSE06 single point with band energies (36 atoms, 15 k-points, bands at 1 k-point): 28 s on 16 vCPUs (AMD EPYC).", "HSE06 single point (108 atoms, 2 k-points, cell with vacuum): 1.9 min on 16 vCPUs (AMD EPYC).", "Together these used 28 vCPU-hours.", "These runs were for 5 cuts of its faces together."]}}